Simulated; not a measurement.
{"material": "amorphous Mg₂Y₂O₅ on GaN", "family": "amorphous insulators on GaN and silicon carbide", "design": {"channel": "GaN", "host": "Y", "guest": "Mg", "share": 0.5, "nitrogen": 0}, "what": "one periodic stack of amorphous Mg₂Y₂O₅ and GaN(0001), with two interfaces", "formula": "Ga120Mg26Y26H18N120O74", "method": "Quenched from the melt with the learned potential PET-MAD, and partly relaxed in r²SCAN with the channel's inner planes held. The barriers use this stack's line-up, HSE06 edges for the channel, and dielectric-dependent PBE0 edges for the vibrating glass. The channel is two mirrored halves, whose backs are capped with hydrogen and face each other across a gap.", "check_against_measurements": {"summary": "Barriers for holes were compared with 18 photoemission values from three groups, mostly of simple oxides on GaN. A change of insulator within one group's values was 0.63 eV off, against 1.03 eV for predicting no change, but among the metal oxides alone it was hardly better than predicting no change. Barriers for electrons failed the same check (1.6 eV off, no better than no change), and oxynitrides, the interface's own dipole and the other properties are unchecked.", "properties": {"barrier for holes": {"bar": "missed, with an error in a change of 0.63 eV, where 0.5 was allowed and predicting no change gives 1.03", "least_change_taken_as_resolved": "0.65 eV"}}, "failed": {"barrier for electrons": "an error in a change of 1.63 eV, against a bar of 0.50 and 1.60 for predicting no change"}}, "known_limit": "Against 12 measured cases on GaN and SiC, ten of this method's conduction edges were within about 0.8 eV, as often high as low. MgO's was about 3 eV too low, and that of an oxide of Al and Ti 1.5 eV too high. So a change in the barrier for electrons between insulators was no better than predicting none.", "caveats": ["By our own rule, a cell is partly crystallised if its cations' strongest Bragg peak is over half a perfect crystal's. Glassy ones have 0.15 to 0.4 of it, and some lie between.", "The hybrid's gaps of these glasses can miss those of real films by about 2 eV either way. Silica's is 9.9 eV against a measured 8.9 (Afanas'ev and Stesmans, 2000), and MgO's barriers on GaN are 2.3 eV for holes and 0.1 for electrons, against a measured 1.2 and 2.8 (Supardan and colleagues, 2019)."], "against_photoemission": "This very pair wasn't compared. In the check's MgO on GaN, the insulator's conduction edge over the channel's valence edge is 2.91 eV below one group's measured value, and the barrier for holes is 1.12 eV above one group's measured value. This design may miss by another amount.", "quench_ps": 13.8, "partly_crystallised": false, "strongest_bragg_peak_of_the_cations": 0.31, "barriers_ev": {"electrons": 1.097, "holes": 1.42}, "r2scan_gap_at_one_k_point_ev": 2.324, "largest_force_left_ev_angstrom": 0.073, "structure_from_learned_potential": {"lattice_angstrom": [[9.567, 5.524, 0.0], [-9.567, 5.524, 0.0], [0.0, 0.0, 47.421]], "sites_fractional": [["Ga", 0.9993, 0.4988, 0.5918], ["Ga", 0.1654, 0.8267, 0.5927], ["Ga", 0.9965, 0.9926, 0.5918], ["Ga", 0.1657, 0.3295, 0.5914], ["Ga", 0.3338, 0.6645, 0.5929], ["Ga", 0.3297, 0.1624, 0.5913], ["Ga", 0.5013, 0.5015, 0.5906], ["Ga", 0.666, 0.8325, 0.5922], ["Ga", 0.4973, 0.9975, 0.593], ["Ga", 0.6625, 0.331, 0.5902], ["Ga", 0.8304, 0.663, 0.5913], ["Ga", 0.8292, 0.1616, 0.5916], ["N", 0.1671, 0.6629, 0.5784], ["N", 0.3303, 0.9955, 0.5787], ["N", 0.1623, 0.1614, 0.5784], ["N", 0.331, 0.4977, 0.5783], ["N", 0.4987, 0.8319, 0.5788], ["N", 0.4953, 0.3306, 0.5776], ["N", 0.667, 0.6678, 0.5775], ["N", 0.833, 0.9975, 0.5782], ["N", 0.6635, 0.163, 0.5782], ["N", 0.8323, 0.4971, 0.5779], ["N", 0.0003, 0.8291, 0.5784], ["N", 0.998, 0.3303, 0.5789], ["Ga", 0.167, 0.6664, 0.5372], ["Ga", 0.333, 0.9991, 0.5373], ["Ga", 0.1661, 0.1659, 0.537], ["Ga", 0.333, 0.5, 0.537], ["Ga", 0.4999, 0.8333, 0.5374], ["Ga", 0.4993, 0.333, 0.5366], ["Ga", 0.6669, 0.6672, 0.5367], ["Ga", 0.8333, 0.9995, 0.537], ["Ga", 0.666, 0.1658, 0.537], ["Ga", 0.8336, 0.4998, 0.5368], ["Ga", 0.0006, 0.8329, 0.5371], ["Ga", 0.9997, 0.3331, 0.5373], ["N", 0.0, 0.5, 0.5234], ["N", 0.1667, 0.8333, 0.5234], ["N", 0.0, 0.0, 0.5234], ["N", 0.1667, 0.3333, 0.5234], ["N", 0.3333, 0.6667, 0.5234], ["N", 0.3333, 0.1667, 0.5234], ["N", 0.5, 0.5, 0.5234], ["N", 0.6667, 0.8333, 0.5234], ["N", 0.5, 0.0, 0.5234], ["N", 0.6667, 0.3333, 0.5234], ["N", 0.8333, 0.6667, 0.5234], ["N", 0.8333, 0.1667, 0.5234], ["Ga", 0.0, 0.5, 0.4821], ["Ga", 0.1667, 0.8333, 0.4821], ["Ga", 0.0, 0.0, 0.4821], ["Ga", 0.1667, 0.3333, 0.4821], ["Ga", 0.3333, 0.6667, 0.4821], ["Ga", 0.3333, 0.1667, 0.4821], ["Ga", 0.5, 0.5, 0.4821], ["Ga", 0.6667, 0.8333, 0.4821], ["Ga", 0.5, 0.0, 0.4821], ["Ga", 0.6667, 0.3333, 0.4821], ["Ga", 0.8333, 0.6667, 0.4821], ["Ga", 0.8333, 0.1667, 0.4821], ["N", 0.1667, 0.6667, 0.4686], ["N", 0.3333, 1.0, 0.4686], ["N", 0.1667, 0.1667, 0.4686], ["N", 0.3333, 0.5, 0.4686], ["N", 0.5, 0.8333, 0.4686], ["N", 0.5, 0.3333, 0.4686], ["N", 0.6667, 0.6667, 0.4686], ["N", 0.8333, 1.0, 0.4686], ["N", 0.6667, 0.1667, 0.4686], ["N", 0.8333, 0.5, 0.4686], ["N", 0.0, 0.8333, 0.4686], ["N", 1.0, 0.3333, 0.4686], ["Ga", 0.1667, 0.6667, 0.4274], ["Ga", 0.3333, 1.0, 0.4274], ["Ga", 0.1667, 0.1667, 0.4274], ["Ga", 0.3333, 0.5, 0.4274], ["Ga", 0.5, 0.8333, 0.4274], ["Ga", 0.5, 0.3333, 0.4274], ["Ga", 0.6667, 0.6667, 0.4274], ["Ga", 0.8333, 1.0, 0.4274], ["Ga", 0.6667, 0.1667, 0.4274], ["Ga", 0.8333, 0.5, 0.4274], ["Ga", 0.0, 0.8333, 0.4274], ["Ga", 1.0, 0.3333, 0.4274], ["N", 0.0, 0.5, 0.4139], ["N", 0.1667, 0.8333, 0.4139], ["N", 0.0, 0.0, 0.4139], ["N", 0.1667, 0.3333, 0.4139], ["N", 0.3333, 0.6667, 0.4139], ["N", 0.3333, 0.1667, 0.4139], ["N", 0.5, 0.5, 0.4139], ["N", 0.6667, 0.8333, 0.4139], ["N", 0.5, 0.0, 0.4139], ["N", 0.6667, 0.3333, 0.4139], ["N", 0.8333, 0.6667, 0.4139], ["N", 0.8333, 0.1667, 0.4139], ["Ga", 0.0, 0.5, 0.3726], ["Ga", 0.1667, 0.8333, 0.3726], ["Ga", 0.0, 0.0, 0.3726], ["Ga", 0.1667, 0.3333, 0.3726], ["Ga", 0.3333, 0.6667, 0.3726], ["Ga", 0.3333, 0.1667, 0.3726], ["Ga", 0.5, 0.5, 0.3726], ["Ga", 0.6667, 0.8333, 0.3726], ["Ga", 0.5, 0.0, 0.3726], ["Ga", 0.6667, 0.3333, 0.3726], ["Ga", 0.8333, 0.6667, 0.3726], ["Ga", 0.8333, 0.1667, 0.3726], ["N", 0.1667, 0.6667, 0.3591], ["N", 0.3333, 1.0, 0.3591], ["N", 0.1667, 0.1667, 0.3591], ["N", 0.3333, 0.5, 0.3591], ["N", 0.5, 0.8333, 0.3591], ["N", 0.5, 0.3333, 0.3591], ["N", 0.6667, 0.6667, 0.3591], ["N", 0.8333, 1.0, 0.3591], ["N", 0.6667, 0.1667, 0.3591], ["N", 0.8333, 0.5, 0.3591], ["N", 0.0, 0.8333, 0.3591], ["N", 1.0, 0.3333, 0.3591], ["H", 0.3333, 1.0, 0.3376], ["H", 0.1667, 0.1667, 0.3376], ["H", 0.3333, 0.5, 0.3376], ["H", 0.5, 0.8333, 0.3376], ["H", 0.6667, 0.6667, 0.3376], ["H", 0.6667, 0.1667, 0.3376], ["H", 0.8333, 0.5, 0.3376], ["H", 0.0, 0.8333, 0.3376], ["H", 1.0, 0.3333, 0.3376], ["Ga", 0.9996, 0.5049, 0.9996], ["Ga", 0.1709, 0.8371, 0.9979], ["Ga", 0.0047, 0.0059, 0.9987], ["Ga", 0.171, 0.3392, 0.0092], ["Ga", 0.3394, 0.6741, 0.0003], ["Ga", 0.3391, 0.166, 0.9974], ["Ga", 0.485, 0.4899, 0.0029], ["Ga", 0.6674, 0.8321, 1.0], ["Ga", 0.4996, 0.9992, 0.9988], ["Ga", 0.6692, 0.3447, 0.9987], ["Ga", 0.835, 0.6681, 0.9966], ["Ga", 0.838, 0.1677, 0.0008], ["N", 0.1681, 0.6695, 0.0129], ["N", 0.3349, 0.0004, 0.0132], ["N", 0.1726, 0.1709, 0.0132], ["N", 0.3315, 0.5084, 0.0168], ["N", 0.5052, 0.8386, 0.0142], ["N", 0.499, 0.3294, 0.0141], ["N", 0.6628, 0.6601, 0.0121], ["N", 0.8367, 0.0007, 0.0137], ["N", 0.6695, 0.172, 0.0115], ["N", 0.8357, 0.5055, 0.0134], ["N", 0.0014, 0.8362, 0.0116], ["N", 0.0016, 0.3378, 0.0141], ["Ga", 0.167, 0.6675, 0.0541], ["Ga", 0.3334, 0.9996, 0.0541], ["Ga", 0.1676, 0.1644, 0.0553], ["Ga", 0.3351, 0.5033, 0.0572], ["Ga", 0.5011, 0.8346, 0.0548], ["Ga", 0.4999, 0.3315, 0.0548], ["Ga", 0.6675, 0.6663, 0.054], ["Ga", 0.8339, 0.9996, 0.0546], ["Ga", 0.6661, 0.1674, 0.0537], ["Ga", 0.8332, 0.5011, 0.0543], ["Ga", 0.0001, 0.8328, 0.0535], ["Ga", 0.9981, 0.3343, 0.0559], ["N", 0.0, 0.5, 0.0683], ["N", 0.1667, 0.8333, 0.0683], ["N", 0.0, 0.0, 0.0683], ["N", 0.1667, 0.3333, 0.0683], ["N", 0.3333, 0.6667, 0.0683], ["N", 0.3333, 0.1667, 0.0683], ["N", 0.5, 0.5, 0.0683], ["N", 0.6667, 0.8333, 0.0683], ["N", 0.5, 0.0, 0.0683], ["N", 0.6667, 0.3333, 0.0683], ["N", 0.8333, 0.6667, 0.0683], ["N", 0.8333, 0.1667, 0.0683], ["Ga", 0.0, 0.5, 0.1095], ["Ga", 0.1667, 0.8333, 0.1095], ["Ga", 0.0, 0.0, 0.1095], ["Ga", 0.1667, 0.3333, 0.1095], ["Ga", 0.3333, 0.6667, 0.1095], ["Ga", 0.3333, 0.1667, 0.1095], ["Ga", 0.5, 0.5, 0.1095], ["Ga", 0.6667, 0.8333, 0.1095], ["Ga", 0.5, 0.0, 0.1095], ["Ga", 0.6667, 0.3333, 0.1095], ["Ga", 0.8333, 0.6667, 0.1095], ["Ga", 0.8333, 0.1667, 0.1095], ["N", 0.1667, 0.6667, 0.123], ["N", 0.3333, 1.0, 0.123], ["N", 0.1667, 0.1667, 0.123], ["N", 0.3333, 0.5, 0.123], ["N", 0.5, 0.8333, 0.123], ["N", 0.5, 0.3333, 0.123], ["N", 0.6667, 0.6667, 0.123], ["N", 0.8333, 1.0, 0.123], ["N", 0.6667, 0.1667, 0.123], ["N", 0.8333, 0.5, 0.123], ["N", 0.0, 0.8333, 0.123], ["N", 1.0, 0.3333, 0.123], ["Ga", 0.1667, 0.6667, 0.1643], ["Ga", 0.3333, 1.0, 0.1643], ["Ga", 0.1667, 0.1667, 0.1643], ["Ga", 0.3333, 0.5, 0.1643], ["Ga", 0.5, 0.8333, 0.1643], ["Ga", 0.5, 0.3333, 0.1643], ["Ga", 0.6667, 0.6667, 0.1643], ["Ga", 0.8333, 1.0, 0.1643], ["Ga", 0.6667, 0.1667, 0.1643], ["Ga", 0.8333, 0.5, 0.1643], ["Ga", 0.0, 0.8333, 0.1643], ["Ga", 1.0, 0.3333, 0.1643], ["N", 0.0, 0.5, 0.1778], ["N", 0.1667, 0.8333, 0.1778], ["N", 0.0, 0.0, 0.1778], ["N", 0.1667, 0.3333, 0.1778], ["N", 0.3333, 0.6667, 0.1778], ["N", 0.3333, 0.1667, 0.1778], ["N", 0.5, 0.5, 0.1778], ["N", 0.6667, 0.8333, 0.1778], ["N", 0.5, 0.0, 0.1778], ["N", 0.6667, 0.3333, 0.1778], ["N", 0.8333, 0.6667, 0.1778], ["N", 0.8333, 0.1667, 0.1778], ["Ga", 0.0, 0.5, 0.2191], ["Ga", 0.1667, 0.8333, 0.2191], ["Ga", 0.0, 0.0, 0.2191], ["Ga", 0.1667, 0.3333, 0.2191], ["Ga", 0.3333, 0.6667, 0.2191], ["Ga", 0.3333, 0.1667, 0.2191], ["Ga", 0.5, 0.5, 0.2191], ["Ga", 0.6667, 0.8333, 0.2191], ["Ga", 0.5, 0.0, 0.2191], ["Ga", 0.6667, 0.3333, 0.2191], ["Ga", 0.8333, 0.6667, 0.2191], ["Ga", 0.8333, 0.1667, 0.2191], ["N", 0.1667, 0.6667, 0.2326], ["N", 0.3333, 1.0, 0.2326], ["N", 0.1667, 0.1667, 0.2326], ["N", 0.3333, 0.5, 0.2326], ["N", 0.5, 0.8333, 0.2326], ["N", 0.5, 0.3333, 0.2326], ["N", 0.6667, 0.6667, 0.2326], ["N", 0.8333, 1.0, 0.2326], ["N", 0.6667, 0.1667, 0.2326], ["N", 0.8333, 0.5, 0.2326], ["N", 0.0, 0.8333, 0.2326], ["N", 1.0, 0.3333, 0.2326], ["H", 0.3333, 1.0, 0.2541], ["H", 0.1667, 0.1667, 0.2541], ["H", 0.3333, 0.5, 0.2541], ["H", 0.5, 0.8333, 0.2541], ["H", 0.6667, 0.6667, 0.2541], ["H", 0.6667, 0.1667, 0.2541], ["H", 0.8333, 0.5, 0.2541], ["H", 0.0, 0.8333, 0.2541], ["H", 1.0, 0.3333, 0.2541], ["Y", 0.8454, 0.1271, 0.7692], ["O", 0.5104, 0.8279, 0.6807], ["Y", 0.725, 0.7086, 0.882], ["O", 0.1715, 0.4362, 0.9229], ["O", 0.3387, 0.477, 0.6811], ["O", 0.1306, 0.8894, 0.7842], ["Y", 0.5414, 0.2715, 0.7649], ["Y", 0.2532, 0.7786, 0.7915], ["O", 0.1414, 0.1237, 0.6894], ["O", 0.5008, 0.0013, 0.9595], ["O", 0.4506, 0.7576, 0.7921], ["O", 0.6634, 0.1476, 0.6803], ["O", 0.4876, 0.3245, 0.6729], ["O", 0.4041, 0.4333, 0.9679], ["O", 0.7091, 0.7237, 0.7907], ["Mg", 0.9863, 0.341, 0.9399], ["O", 0.1993, 0.995, 0.9003], ["O", 0.6309, 0.2919, 0.8509], ["Y", 0.8157, 0.3327, 0.6552], ["O", 0.0544, 0.1796, 0.8953], ["O", 0.3407, 0.8175, 0.9085], ["Mg", 0.3774, 0.6502, 0.7029], ["O", 0.8293, 0.816, 0.7285], ["O", 0.341, 0.6653, 0.6323], ["O", 0.4148, 0.3743, 0.9144], ["Y", 0.3492, 0.2858, 0.7076], ["O", 0.0311, 0.6838, 0.9081], ["Mg", 0.6545, 0.4961, 0.6518], ["Y", 0.1949, 0.2217, 0.7852], ["Y", 0.2381, 0.2649, 0.9393], ["O", 0.2647, 0.8734, 0.834], ["Mg", 0.8247, 0.1766, 0.7062], ["Y", 0.9289, 0.4608, 0.7661], ["O", 0.6513, 0.3296, 0.6289], ["Y", 0.6773, 0.1894, 0.9415], ["Mg", 0.9754, 0.0002, 0.7146], ["O", 0.3835, 0.1941, 0.7996], ["O", 0.1721, 0.3216, 0.6313], ["Mg", 0.2247, 0.0105, 0.817], ["O", 0.8612, 0.3434, 0.9108], ["O", 0.3216, 0.1424, 0.9591], ["O", 0.3237, 0.1592, 0.6307], ["Mg", 0.0236, 0.3388, 0.8823], ["Y", 0.1654, 0.9791, 0.6574], ["O", 0.5094, 0.694, 0.7332], ["O", 0.4917, 0.9985, 0.6324], ["O", 0.5511, 0.596, 0.8505], ["O", 0.6426, 0.486, 0.7496], ["O", 0.6689, 0.8378, 0.6314], ["O", 0.3155, 0.9505, 0.6826], ["O", 0.109, 0.0868, 0.8312], ["Mg", 0.1724, 0.1299, 0.8723], ["O", 0.9868, 0.9733, 0.6318], ["O", 0.0005, 0.5027, 0.6314], ["O", 0.0239, 0.2585, 0.8005], ["O", 0.7358, 0.2941, 0.7867], ["Y", 0.4959, 0.0168, 0.7101], ["O", 0.5421, 0.6651, 0.9084], ["Mg", 0.8138, 0.8079, 0.6501], ["Y", 0.9187, 0.8223, 0.7697], ["Y", 0.4923, 0.3767, 0.8304], ["Y", 0.0165, 0.8567, 0.9334], ["O", 0.0072, 0.7982, 0.6839], ["O", 0.45, 0.1688, 0.7275], ["Y", 0.1674, 0.491, 0.6581], ["O", 0.7355, 0.0356, 0.8087], ["O", 0.5077, 0.5123, 0.6292], ["Mg", 0.9246, 0.0997, 0.8315], ["Y", 0.3613, 0.4928, 0.8823], ["Y", 0.9911, 0.1489, 0.6559], ["O", 0.9992, 0.0552, 0.7572], ["O", 0.9926, 0.497, 0.9607], ["O", 0.6731, 0.6766, 0.6786], ["O", 0.673, 0.3727, 0.9598], ["O", 0.7155, 0.0311, 0.9151], ["O", 0.8244, 0.6583, 0.63], ["O", 0.3614, 0.6891, 0.9623], ["O", 0.8504, 0.1987, 0.8583], ["O", 0.3447, 0.3457, 0.7508], ["O", 0.3421, 0.8464, 0.743], ["Mg", 0.3573, 0.0199, 0.933], ["O", 0.8189, 0.5073, 0.6766], ["Mg", 0.7132, 0.224, 0.8817], ["Y", 0.5282, 0.8356, 0.9313], ["O", 0.1095, 0.5599, 0.7937], ["Mg", 0.5149, 0.6699, 0.6517], ["Mg", 0.5261, 0.3162, 0.8907], ["O", 0.1792, 0.8351, 0.9589], ["Mg", 0.8381, 0.9976, 0.9436], ["O", 0.8626, 0.178, 0.9621], ["Mg", 0.1701, 0.4483, 0.8174], ["Mg", 0.6499, 0.9883, 0.6524], ["Mg", 0.4955, 0.1729, 0.6498], ["Mg", 0.5131, 0.8438, 0.7557], ["O", 0.8203, 0.15, 0.6308], ["Y", 0.1836, 0.6493, 0.9372], ["O", 0.6996, 0.5142, 0.9036], ["O", 0.1622, 0.8084, 0.6321], ["Y", 0.7812, 0.612, 0.7116], ["O", 0.9059, 0.2975, 0.7394], ["O", 0.8358, 0.6657, 0.9572], ["Y", 0.1538, 0.7771, 0.7144], ["O", 0.5387, 0.1622, 0.9074], ["Y", 0.4979, 0.5614, 0.7675], ["Y", 0.5912, 0.5374, 0.941], ["Y", 0.6282, 0.8062, 0.8212], ["Mg", 0.3563, 0.3488, 0.6467], ["Mg", 0.9767, 0.6563, 0.6513], ["O", 0.6785, 0.8342, 0.9619], ["O", 0.9641, 0.6536, 0.7431], ["Mg", 0.3418, 0.8251, 0.6535], ["O", 0.8358, 0.0094, 0.688], ["O", 0.3442, 0.4337, 0.8045], ["Mg", 0.7291, 0.2133, 0.8249], ["O", 0.1812, 0.4706, 0.8587], ["O", 0.3624, 0.2952, 0.8642], ["O", 0.8568, 0.8797, 0.9109], ["O", 0.7949, 0.9031, 0.854], ["O", 0.2087, 0.6553, 0.6889], ["Mg", 0.8541, 0.5177, 0.9284], ["Y", 0.2036, 0.8244, 0.8782], ["Mg", 0.8505, 0.0332, 0.887], ["O", 0.6672, 0.0081, 0.7366], ["O", 0.0192, 0.0314, 0.96], ["O", 0.9786, 0.3132, 0.6787], ["Mg", 0.6745, 0.829, 0.7063]]}, "structure_after_r2scan": {"lattice_angstrom": [[9.567, 5.524, 0.0], [-9.567, 5.524, 0.0], [0.0, 0.0, 47.421]], "sites_fractional": [["Ga", 0.0001, 0.4991, 0.5919], ["Ga", 0.1662, 0.827, 0.5926], ["Ga", 0.9972, 0.9928, 0.5918], ["Ga", 0.1667, 0.3301, 0.5915], ["Ga", 0.3346, 0.6647, 0.5929], ["Ga", 0.3309, 0.1628, 0.5914], ["Ga", 0.502, 0.5017, 0.5907], ["Ga", 0.6665, 0.8327, 0.5923], ["Ga", 0.4981, 0.9976, 0.593], ["Ga", 0.6633, 0.3311, 0.5905], ["Ga", 0.8312, 0.6635, 0.5912], ["Ga", 0.83, 0.162, 0.5916], ["N", 0.1678, 0.6632, 0.5784], ["N", 0.3314, 0.996, 0.5787], ["N", 0.1632, 0.1618, 0.5784], ["N", 0.3319, 0.4979, 0.5783], ["N", 0.4995, 0.8321, 0.5788], ["N", 0.4964, 0.3312, 0.5777], ["N", 0.6676, 0.668, 0.5775], ["N", 0.8337, 0.9976, 0.5782], ["N", 0.6643, 0.1634, 0.5782], ["N", 0.833, 0.4974, 0.578], ["N", 0.0011, 0.8295, 0.5783], ["N", 0.999, 0.3307, 0.579], ["Ga", 0.1672, 0.6665, 0.5373], ["Ga", 0.3332, 0.9992, 0.5374], ["Ga", 0.1661, 0.166, 0.5371], ["Ga", 0.3331, 0.5002, 0.5371], ["Ga", 0.4999, 0.8333, 0.5375], ["Ga", 0.4993, 0.3331, 0.5368], ["Ga", 0.667, 0.6674, 0.5368], ["Ga", 0.8333, 0.9995, 0.5371], ["Ga", 0.666, 0.1658, 0.5371], ["Ga", 0.8336, 0.4999, 0.5369], ["Ga", 0.0005, 0.833, 0.5372], ["Ga", 0.9999, 0.3332, 0.5373], ["N", 0.0, 0.5, 0.5234], ["N", 0.1667, 0.8333, 0.5234], ["N", 0.0, 0.0, 0.5234], ["N", 0.1667, 0.3333, 0.5234], ["N", 0.3333, 0.6667, 0.5234], ["N", 0.3333, 0.1667, 0.5234], ["N", 0.5, 0.5, 0.5234], ["N", 0.6667, 0.8333, 0.5234], ["N", 0.5, 0.0, 0.5234], ["N", 0.6667, 0.3333, 0.5234], ["N", 0.8333, 0.6667, 0.5234], ["N", 0.8333, 0.1667, 0.5234], ["Ga", 0.0, 0.5, 0.4821], ["Ga", 0.1667, 0.8333, 0.4821], ["Ga", 0.0, 0.0, 0.4821], ["Ga", 0.1667, 0.3333, 0.4821], ["Ga", 0.3333, 0.6667, 0.4821], ["Ga", 0.3333, 0.1667, 0.4821], ["Ga", 0.5, 0.5, 0.4821], ["Ga", 0.6667, 0.8333, 0.4821], ["Ga", 0.5, 0.0, 0.4821], ["Ga", 0.6667, 0.3333, 0.4821], ["Ga", 0.8333, 0.6667, 0.4821], ["Ga", 0.8333, 0.1667, 0.4821], ["N", 0.1667, 0.6667, 0.4686], ["N", 0.3333, 1.0, 0.4686], ["N", 0.1667, 0.1667, 0.4686], ["N", 0.3333, 0.5, 0.4686], ["N", 0.5, 0.8333, 0.4686], ["N", 0.5, 0.3333, 0.4686], ["N", 0.6667, 0.6667, 0.4686], ["N", 0.8333, 1.0, 0.4686], ["N", 0.6667, 0.1667, 0.4686], ["N", 0.8333, 0.5, 0.4686], ["N", 0.0, 0.8333, 0.4686], ["N", 1.0, 0.3333, 0.4686], ["Ga", 0.1667, 0.6667, 0.4274], ["Ga", 0.3333, 1.0, 0.4274], ["Ga", 0.1667, 0.1667, 0.4274], ["Ga", 0.3333, 0.5, 0.4274], ["Ga", 0.5, 0.8333, 0.4274], ["Ga", 0.5, 0.3333, 0.4274], ["Ga", 0.6667, 0.6667, 0.4274], ["Ga", 0.8333, 1.0, 0.4274], ["Ga", 0.6667, 0.1667, 0.4274], ["Ga", 0.8333, 0.5, 0.4274], ["Ga", 0.0, 0.8333, 0.4274], ["Ga", 1.0, 0.3333, 0.4274], ["N", 0.0, 0.5, 0.4139], ["N", 0.1667, 0.8333, 0.4139], ["N", 0.0, 0.0, 0.4139], ["N", 0.1667, 0.3333, 0.4139], ["N", 0.3333, 0.6667, 0.4139], ["N", 0.3333, 0.1667, 0.4139], ["N", 0.5, 0.5, 0.4139], ["N", 0.6667, 0.8333, 0.4139], ["N", 0.5, 0.0, 0.4139], ["N", 0.6667, 0.3333, 0.4139], ["N", 0.8333, 0.6667, 0.4139], ["N", 0.8333, 0.1667, 0.4139], ["Ga", 0.0, 0.5, 0.3726], ["Ga", 0.1667, 0.8333, 0.3726], ["Ga", 0.0, 0.0, 0.3726], ["Ga", 0.1667, 0.3333, 0.3726], ["Ga", 0.3333, 0.6667, 0.3726], ["Ga", 0.3333, 0.1667, 0.3726], ["Ga", 0.5, 0.5, 0.3726], ["Ga", 0.6667, 0.8333, 0.3726], ["Ga", 0.5, 0.0, 0.3726], ["Ga", 0.6667, 0.3333, 0.3726], ["Ga", 0.8333, 0.6667, 0.3726], ["Ga", 0.8333, 0.1667, 0.3726], ["N", 0.1667, 0.6667, 0.3591], ["N", 0.3333, 1.0, 0.3591], ["N", 0.1667, 0.1667, 0.3591], ["N", 0.3333, 0.5, 0.3591], ["N", 0.5, 0.8333, 0.3591], ["N", 0.5, 0.3333, 0.3591], ["N", 0.6667, 0.6667, 0.3591], ["N", 0.8333, 1.0, 0.3591], ["N", 0.6667, 0.1667, 0.3591], ["N", 0.8333, 0.5, 0.3591], ["N", 0.0, 0.8333, 0.3591], ["N", 1.0, 0.3333, 0.3591], ["H", 0.3333, 1.0, 0.3376], ["H", 0.1667, 0.1667, 0.3376], ["H", 0.3333, 0.5, 0.3376], ["H", 0.5, 0.8333, 0.3376], ["H", 0.6667, 0.6667, 0.3376], ["H", 0.6667, 0.1667, 0.3376], ["H", 0.8333, 0.5, 0.3376], ["H", 0.0, 0.8333, 0.3376], ["H", 1.0, 0.3333, 0.3376], ["Ga", 0.9988, 0.505, 0.9998], ["Ga", 0.1704, 0.8372, 0.9977], ["Ga", 0.0038, 0.006, 0.9985], ["Ga", 0.1716, 0.3398, 0.0084], ["Ga", 0.3389, 0.674, 0.9999], ["Ga", 0.3377, 0.1661, 0.997], ["Ga", 0.4836, 0.4896, 0.0026], ["Ga", 0.6664, 0.8319, 0.9998], ["Ga", 0.4985, 0.9988, 0.9989], ["Ga", 0.668, 0.3456, 0.9989], ["Ga", 0.834, 0.6679, 0.9964], ["Ga", 0.8371, 0.1674, 0.0009], ["N", 0.168, 0.67, 0.0128], ["N", 0.3342, 0.0009, 0.013], ["N", 0.1717, 0.1708, 0.0131], ["N", 0.3314, 0.5091, 0.0167], ["N", 0.5044, 0.8383, 0.0141], ["N", 0.4976, 0.3296, 0.0141], ["N", 0.662, 0.6599, 0.0119], ["N", 0.8357, 0.0003, 0.0136], ["N", 0.6686, 0.1724, 0.0114], ["N", 0.8352, 0.5061, 0.0135], ["N", 0.0008, 0.8362, 0.0115], ["N", 0.0015, 0.3377, 0.0139], ["Ga", 0.1672, 0.6678, 0.054], ["Ga", 0.3333, 0.9997, 0.054], ["Ga", 0.1676, 0.1646, 0.055], ["Ga", 0.3349, 0.5033, 0.0569], ["Ga", 0.5009, 0.8345, 0.0547], ["Ga", 0.4996, 0.3316, 0.0547], ["Ga", 0.6672, 0.666, 0.0538], ["Ga", 0.8336, 0.9994, 0.0545], ["Ga", 0.6658, 0.1674, 0.0536], ["Ga", 0.8331, 0.5013, 0.0543], ["Ga", 0.9999, 0.8328, 0.0533], ["Ga", 0.9984, 0.3343, 0.0556], ["N", 0.0, 0.5, 0.0683], ["N", 0.1667, 0.8333, 0.0683], ["N", 0.0, 0.0, 0.0683], ["N", 0.1667, 0.3333, 0.0683], ["N", 0.3333, 0.6667, 0.0683], ["N", 0.3333, 0.1667, 0.0683], ["N", 0.5, 0.5, 0.0683], ["N", 0.6667, 0.8333, 0.0683], ["N", 0.5, 0.0, 0.0683], ["N", 0.6667, 0.3333, 0.0683], ["N", 0.8333, 0.6667, 0.0683], ["N", 0.8333, 0.1667, 0.0683], ["Ga", 0.0, 0.5, 0.1095], ["Ga", 0.1667, 0.8333, 0.1095], ["Ga", 0.0, 0.0, 0.1095], ["Ga", 0.1667, 0.3333, 0.1095], ["Ga", 0.3333, 0.6667, 0.1095], ["Ga", 0.3333, 0.1667, 0.1095], ["Ga", 0.5, 0.5, 0.1095], ["Ga", 0.6667, 0.8333, 0.1095], ["Ga", 0.5, 0.0, 0.1095], ["Ga", 0.6667, 0.3333, 0.1095], ["Ga", 0.8333, 0.6667, 0.1095], ["Ga", 0.8333, 0.1667, 0.1095], ["N", 0.1667, 0.6667, 0.123], ["N", 0.3333, 1.0, 0.123], ["N", 0.1667, 0.1667, 0.123], ["N", 0.3333, 0.5, 0.123], ["N", 0.5, 0.8333, 0.123], ["N", 0.5, 0.3333, 0.123], ["N", 0.6667, 0.6667, 0.123], ["N", 0.8333, 1.0, 0.123], ["N", 0.6667, 0.1667, 0.123], ["N", 0.8333, 0.5, 0.123], ["N", 0.0, 0.8333, 0.123], ["N", 1.0, 0.3333, 0.123], ["Ga", 0.1667, 0.6667, 0.1643], ["Ga", 0.3333, 1.0, 0.1643], ["Ga", 0.1667, 0.1667, 0.1643], ["Ga", 0.3333, 0.5, 0.1643], ["Ga", 0.5, 0.8333, 0.1643], ["Ga", 0.5, 0.3333, 0.1643], ["Ga", 0.6667, 0.6667, 0.1643], ["Ga", 0.8333, 1.0, 0.1643], ["Ga", 0.6667, 0.1667, 0.1643], ["Ga", 0.8333, 0.5, 0.1643], ["Ga", 0.0, 0.8333, 0.1643], ["Ga", 1.0, 0.3333, 0.1643], ["N", 0.0, 0.5, 0.1778], ["N", 0.1667, 0.8333, 0.1778], ["N", 0.0, 0.0, 0.1778], ["N", 0.1667, 0.3333, 0.1778], ["N", 0.3333, 0.6667, 0.1778], ["N", 0.3333, 0.1667, 0.1778], ["N", 0.5, 0.5, 0.1778], ["N", 0.6667, 0.8333, 0.1778], ["N", 0.5, 0.0, 0.1778], ["N", 0.6667, 0.3333, 0.1778], ["N", 0.8333, 0.6667, 0.1778], ["N", 0.8333, 0.1667, 0.1778], ["Ga", 0.0, 0.5, 0.2191], ["Ga", 0.1667, 0.8333, 0.2191], ["Ga", 0.0, 0.0, 0.2191], ["Ga", 0.1667, 0.3333, 0.2191], ["Ga", 0.3333, 0.6667, 0.2191], ["Ga", 0.3333, 0.1667, 0.2191], ["Ga", 0.5, 0.5, 0.2191], ["Ga", 0.6667, 0.8333, 0.2191], ["Ga", 0.5, 0.0, 0.2191], ["Ga", 0.6667, 0.3333, 0.2191], ["Ga", 0.8333, 0.6667, 0.2191], ["Ga", 0.8333, 0.1667, 0.2191], ["N", 0.1667, 0.6667, 0.2326], ["N", 0.3333, 1.0, 0.2326], ["N", 0.1667, 0.1667, 0.2326], ["N", 0.3333, 0.5, 0.2326], ["N", 0.5, 0.8333, 0.2326], ["N", 0.5, 0.3333, 0.2326], ["N", 0.6667, 0.6667, 0.2326], ["N", 0.8333, 1.0, 0.2326], ["N", 0.6667, 0.1667, 0.2326], ["N", 0.8333, 0.5, 0.2326], ["N", 0.0, 0.8333, 0.2326], ["N", 1.0, 0.3333, 0.2326], ["H", 0.3333, 1.0, 0.2541], ["H", 0.1667, 0.1667, 0.2541], ["H", 0.3333, 0.5, 0.2541], ["H", 0.5, 0.8333, 0.2541], ["H", 0.6667, 0.6667, 0.2541], ["H", 0.6667, 0.1667, 0.2541], ["H", 0.8333, 0.5, 0.2541], ["H", 0.0, 0.8333, 0.2541], ["H", 1.0, 0.3333, 0.2541], ["Y", 0.8476, 0.1321, 0.7696], ["O", 0.512, 0.827, 0.6809], ["Y", 0.725, 0.708, 0.8818], ["O", 0.1622, 0.4324, 0.9223], ["O", 0.3393, 0.4774, 0.6815], ["O", 0.1333, 0.889, 0.7832], ["Y", 0.5356, 0.2701, 0.7648], ["Y", 0.2499, 0.7722, 0.7912], ["O", 0.1429, 0.1247, 0.689], ["O", 0.4982, 0.9981, 0.9597], ["O", 0.4492, 0.7542, 0.7923], ["O", 0.6636, 0.1469, 0.6802], ["O", 0.488, 0.3248, 0.6731], ["O", 0.4006, 0.4326, 0.9677], ["O", 0.7127, 0.7305, 0.7902], ["Mg", 0.9802, 0.3406, 0.9404], ["O", 0.1953, 0.9913, 0.9], ["O", 0.6294, 0.2846, 0.8517], ["Y", 0.8169, 0.3334, 0.6555], ["O", 0.0576, 0.1774, 0.8953], ["O", 0.3375, 0.8155, 0.9084], ["Mg", 0.3786, 0.6516, 0.7035], ["O", 0.8321, 0.8187, 0.7281], ["O", 0.3418, 0.6649, 0.6323], ["O", 0.4124, 0.3756, 0.914], ["Y", 0.3504, 0.2856, 0.7077], ["O", 0.0276, 0.6827, 0.908], ["Mg", 0.6557, 0.4972, 0.652], ["Y", 0.1978, 0.2203, 0.786], ["Y", 0.2339, 0.2627, 0.9383], ["O", 0.2563, 0.8632, 0.8338], ["Mg", 0.825, 0.1763, 0.7064], ["Y", 0.9142, 0.4624, 0.7661], ["O", 0.6521, 0.3291, 0.6291], ["Y", 0.6724, 0.1894, 0.9422], ["Mg", 0.9766, 0.0029, 0.7144], ["O", 0.3823, 0.1887, 0.8006], ["O", 0.1737, 0.3233, 0.6313], ["Mg", 0.2236, 0.005, 0.8168], ["O", 0.8532, 0.3408, 0.9116], ["O", 0.3193, 0.1424, 0.9588], ["O", 0.3255, 0.16, 0.6307], ["Mg", 0.0269, 0.3372, 0.8829], ["Y", 0.1672, 0.9796, 0.6574], ["O", 0.511, 0.6893, 0.7336], ["O", 0.4932, 0.9982, 0.6323], ["O", 0.5537, 0.5925, 0.8498], ["O", 0.6592, 0.4893, 0.7516], ["O", 0.67, 0.8381, 0.6313], ["O", 0.319, 0.953, 0.6823], ["O", 0.1077, 0.0814, 0.831], ["Mg", 0.1727, 0.1266, 0.8719], ["O", 0.9885, 0.9747, 0.6317], ["O", 0.0015, 0.5024, 0.6315], ["O", 0.0252, 0.2549, 0.801], ["O", 0.7301, 0.289, 0.7875], ["Y", 0.4976, 0.0148, 0.7103], ["O", 0.54, 0.666, 0.9074], ["Mg", 0.8154, 0.8094, 0.6503], ["Y", 0.9213, 0.8255, 0.7691], ["Y", 0.495, 0.3695, 0.8308], ["Y", 0.0143, 0.8558, 0.9333], ["O", 0.009, 0.7995, 0.6835], ["O", 0.4533, 0.1686, 0.7269], ["Y", 0.1686, 0.4917, 0.6586], ["O", 0.736, 0.0343, 0.8087], ["O", 0.5083, 0.5123, 0.6293], ["Mg", 0.9248, 0.0972, 0.8315], ["Y", 0.364, 0.492, 0.8808], ["Y", 0.9932, 0.1505, 0.6559], ["O", 0.0027, 0.0597, 0.7566], ["O", 0.991, 0.4978, 0.961], ["O", 0.6749, 0.6771, 0.6784], ["O", 0.6688, 0.3729, 0.9602], ["O", 0.7125, 0.032, 0.9142], ["O", 0.8257, 0.6599, 0.6298], ["O", 0.3587, 0.6869, 0.9619], ["O", 0.8514, 0.1951, 0.8589], ["O", 0.3617, 0.3416, 0.7519], ["O", 0.3444, 0.8413, 0.7423], ["Mg", 0.3531, 0.0161, 0.9332], ["O", 0.8202, 0.5086, 0.6765], ["Mg", 0.7096, 0.2125, 0.8828], ["Y", 0.5259, 0.8353, 0.9309], ["O", 0.1005, 0.5552, 0.7927], ["Mg", 0.5166, 0.6706, 0.652], ["Mg", 0.5253, 0.314, 0.8913], ["O", 0.1778, 0.8346, 0.9587], ["Mg", 0.8352, 0.9961, 0.9433], ["O", 0.8581, 0.1755, 0.9622], ["Mg", 0.166, 0.4457, 0.8169], ["Mg", 0.6519, 0.9888, 0.6526], ["Mg", 0.4966, 0.1721, 0.6504], ["Mg", 0.5155, 0.8408, 0.7559], ["O", 0.8226, 0.152, 0.6308], ["Y", 0.1809, 0.6473, 0.9369], ["O", 0.6962, 0.514, 0.9037], ["O", 0.163, 0.8093, 0.6319], ["Y", 0.7848, 0.6148, 0.7115], ["O", 0.8991, 0.3005, 0.7397], ["O", 0.8334, 0.6664, 0.9571], ["Y", 0.156, 0.7796, 0.7144], ["O", 0.5332, 0.1578, 0.9081], ["Y", 0.5043, 0.562, 0.7686], ["Y", 0.5876, 0.5391, 0.9408], ["Y", 0.6286, 0.8062, 0.8214], ["Mg", 0.3574, 0.3493, 0.647], ["Mg", 0.9773, 0.657, 0.6512], ["O", 0.6754, 0.8332, 0.9616], ["O", 0.9675, 0.659, 0.7422], ["Mg", 0.3429, 0.8248, 0.6536], ["O", 0.8366, 0.0093, 0.6874], ["O", 0.3442, 0.4319, 0.8042], ["Mg", 0.7289, 0.2107, 0.8255], ["O", 0.1815, 0.4685, 0.8582], ["O", 0.3627, 0.2926, 0.8641], ["O", 0.8542, 0.8785, 0.9109], ["O", 0.7947, 0.9011, 0.8539], ["O", 0.2114, 0.6586, 0.6885], ["Mg", 0.8505, 0.5169, 0.9282], ["Y", 0.1997, 0.821, 0.8781], ["Mg", 0.8513, 0.0328, 0.8868], ["O", 0.6704, 0.0048, 0.7363], ["O", 0.0169, 0.0311, 0.9598], ["O", 0.9798, 0.3135, 0.679], ["Mg", 0.6762, 0.8301, 0.7066]]}, "definitions": "The barrier for holes is the channel's valence edge less the insulator's, and that for electrons is the insulator's conduction edge less the channel's. By our own rule, the glass's valence edge passes over one filled level for every 20 anions, which in oxides usually puts it 0.2 to 0.7 eV under the highest, and with nitrogen can put it further. Its conduction edge passes over up to as many empty levels that are spread over fewer than ten atoms.", "run_times": ["r²SCAN and HSE06 on the channel's crystal (4 atoms): 11 s on 16 vCPUs (Intel Xeon).", "melt, quench and vibrations of the glass with PET-MAD, 6 runs (108 atoms): 1,428 to 1,977 s each on 4 vCPUs (AMD EPYC).", "r²SCAN relaxation of the glass in the DFT code, 6 runs (108 atoms): 84 to 479 s each on 16 vCPUs (AMD EPYC, Intel Xeon).", "levels of the glass in the DFT code, once with HSE06 and twice with dielectric-dependent PBE0, 6 runs (108 atoms): 195 to 563 s each on 16 vCPUs (AMD EPYC, Intel Xeon).", "melt and quench of the insulator on the channel with PET-MAD, 10 runs (294 atoms): 842 to 1,812 s each on 16 vCPUs (AMD EPYC, Intel Xeon).", "r²SCAN relaxation of the stack in the DFT code, 10 runs (384 atoms): 378 to 953 s each on 16 vCPUs (AMD EPYC, Intel Xeon)."]}